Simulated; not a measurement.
{"formula": "CsRbNiH6", "space_group": "P3m1", "property": "electric field gradients and quadrupole couplings", "method": {"name": "r²SCAN+rVV10", "program": "our DFT code", "known_error": "In our tests on 74 crystals, 83 quadrupole couplings of various elements lay typically 10% from the measured ones, and within 25% four times in five, though small ones can be far off."}, "notes": ["The gradients are for atoms at rest. Vzz is the tensor's principal value of largest size. A coupling is the size of eQVzz/h, for the isotope's tabulated quadrupole moment Q (Stone, IAEA, INDC(NDS)-0833, 2021). A site's number counts its element's sites in the structure's order.", "The gradient at Ni is less sure than the known error says. In our repeats of gradients over 0.3 × 10²¹ V/m² that passed our other checks, our DFT code's and VASP's sizes differed by over a quarter at 17 of 48 sites of Ni and 12 of 44 of Ir, against 4% of all others.", "Our tests had no ²H.", "The remaining notes are on the crystal's structure and ground state.", "The gap in r²SCAN+rVV10 is typically 20 to 30% too narrow, by our tests."], "caution": "The crystal's structure or ground state is in some doubt; see the notes after the results.", "structure": {"cell": {"a": 5.662, "c": 5.024}, "sites": [["Cs", "1a", 0, 0, 0], ["Rb", "1b", "1/3", "2/3", 0.4124], ["Ni", "1c", "2/3", "1/3", 0.6607], ["H", "3d", 0.542, 0.458, 0.8335], ["H", "3d", 0.7924, 0.2076, 0.4899]], "relaxed_in": "r²SCAN+rVV10", "starting_structure": "a calculated one from the Alexandria database"}, "values": {"sites": {"Cs": {"Vzz_1e21_V_per_m2": 3.96, "asymmetry": 0.0, "isotope": "133Cs", "quadrupole_coupling_size_MHz": 0.328, "highest_NQR_line_MHz": 0.07}, "Rb": {"Vzz_1e21_V_per_m2": 5.66, "asymmetry": 0.0, "Vzz_axis": "along c", "isotope": "87Rb", "quadrupole_coupling_size_MHz": 18.3, "highest_NQR_line_MHz": 9.14}, "Ni": {"Vzz_1e21_V_per_m2": -0.82, "asymmetry": 0.0, "isotope": "61Ni", "quadrupole_coupling_size_MHz": 3.23, "highest_NQR_line_MHz": 1.61}, "H1": {"Vzz_1e21_V_per_m2": 1.19, "asymmetry": 0.07, "isotope": "2H", "quadrupole_coupling_size_MHz": 0.083, "highest_NQR_line_MHz": 0.063}, "H2": {"Vzz_1e21_V_per_m2": 1.2, "asymmetry": 0.1, "isotope": "2H", "quadrupole_coupling_size_MHz": 0.083, "highest_NQR_line_MHz": 0.064}}}, "ground_state": {"method": "r²SCAN+rVV10", "program": "our DFT code", "energy_above_hull_meV_per_atom": 39, "magnetic_order": "none"}, "notes_on_the_results": {"notes": ["The remaining notes are on the crystal's structure and ground state.", "The crystal's strongest bonds, judged by their lengths, formed layers before its relaxation, and now form a three-dimensional network."]}, "run_times": {"this_property": ["Our DFT code, r²SCAN+rVV10 single point with electric field gradients (9 atoms, 384 k-points): 21 s on 4 vCPUs (Intel Xeon)."]}}